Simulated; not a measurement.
{"subject": "A step of wet etching: the Si–O bond of Si(OH)₃–OSi(OH)₂F, attacked in water by water, with 3 further water molecules", "context": "The cluster is a free molecule that stands for one site of SiO₂, with no lattice to hold it. The etchant is met in rinses and every aqueous bath. Clusters and etchants are crossed systematically, so this needn't be a workable etch, and one step's rate isn't a film's etch rate.", "cluster_smiles": "O[Si](O)(F)[O:2][Si:1](O)(O)O", "etchant_smiles": "[OH2:3]", "numbered_atoms": "1 is the centre, 2 leaves it, and 3 or an atom like it attacks. Protons on N, O, S and halogens are free to move, so the names are of the starting forms.", "total_charge": 0, "method": {"search": "A learned potential (OrbMol-v2), with a correction for the solvent that we fitted to DFT, searched at random for the complexes, intermediates and saddles, with protons passing directly or by way of the other molecules. It kept only paths on which the named etchant breaks the named bond, though a water may bind the centre too, and which leave the cluster's other bonds whole. So an attack by another of the molecules, on another bond or on a capping group may be faster. Most of that search ran on a quicker network that we taught to copy the potential, which then refined the lowest. All structures are closed shells, so no path by way of radicals, or of the solid's own electrons and holes, was searched.", "structures_and_vibrations": "B3LYP-D4 in PySCF, in a C-PCM continuum of water with SMD's radii (but at least 2 Å for metals), then converged the lowest candidates, followed each saddle downhill to both its ends by relaxations in short steps, and gave the vibrations, by differences of its forces. Its basis is def2-SVP on H to F, and def2-TZVP on heavier atoms without the main groups' f functions, with diffuse functions on N, chalcogens and halogens. Every structure, vibration and energy here is from DFT or beyond. ", "energies": "Final energies are single points by PySCF, in the def2-TZVPD basis with density fitting, in SMD's continuum of water at 25 °C, with SMD18's radii for Br and I and at least 2 Å for each metal. Elements past Kr have def2's scalar-relativistic core potentials, and there is no other relativity, no spin–orbit coupling and no counterpoise correction. The second continuum is C-PCM, with 1.2 times the van der Waals radii (1.32 Å for H, and at least 2.4 Å for metals) and no surface tensions. The values in a vacuum are on the same structures. There most ions with two or more negative charges don't bind their last electrons, which only the basis holds in. CCSD(T) is a composite estimate of its basis limit in a vacuum, with ωB97M-V's solvation energy added: Hartree–Fock in quadruple zeta, MP2's correlation extrapolated from triple and quadruple zeta (both by PySCF), and Psi4's DLPNO-CCSD(T) less its local MP2 in triple zeta, with its normal cut-offs, but for a tight one on pairs and looser ones on triples. The bases are jun-cc-pV(n+d)Z for H, B to F and Al to Cl, cc-pwCVnZ for the d block, and aug-cc-pwCVnZ less its highest diffuse shell for the heavier p block, with core potentials from Cu on. The d block's outer cores and the heavier p block's d shells are correlated, and other cores are frozen. On 14 small reactions of ours, the local approximation was 0.014 eV (0.6% of their mean size) from canonical CCSD(T) on average, and at most 0.04 eV (3%), and bound every complex a little too weakly.", "charges_and_bond_orders": "Charges, Wiberg's bond orders (both in intrinsic atomic orbitals) and frontier levels are ωB97M-V's in SMD. Atoms are numbered by their lines in that point's own structure, and angles are in degrees.", "free_energies": "A free energy adds to each method's energy the zero-point and thermal terms of a rigid rotor and harmonic oscillator, with Grimme's free-rotor entropy for soft modes, at 1 mol/L. Each state is the lowest arrangement that was found for it, with no symmetry number or entropy of conformers, so values are for one bond. Changes of conformer and of hydrogen bonds, the moves of protons away from an intermediate's centre or within the reactants' and products' complexes, and a metal's uptake of water are all taken to be fast.", "barriers_and_rates": "The barrier is the largest rise in free energy along the path, from the separate reactants, their complex, or any intermediate that is reached before that rise's top. B3LYP-D4, with estimated thermal terms, judges which minima off the path are so reached. But where such a minimum seemed deep enough to raise the barrier, and its way in lay within about 30 kJ/mol of that top, ωB97M-V at 25 °C settles it for all methods. Every method's barrier is along the path that is lowest by ωB97M-V, which needn't be its own lowest. Rates are Eyring's, with no tunnelling or recrossing. The continuum is that of pure water at 25 °C at every temperature, which is a rough stand-in for a hot or concentrated bath, and its own entropy is counted in the energy. Bringing molecules together costs a gas's entropy here, so a barrier from the separate reactants probably grows too fast with temperature, by roughly 15 kJ/mol in 100 K, and these rates give no reliable activation energy."}, "known_errors": "These calculations missed their check against measurements, in every method. On 31 measured rates of molecules in water, ωB97M-V's barriers are 13 kJ/mol (17%) off on average, which is over a hundredfold in rate. It orders 49 of 53 clearly different pairs of molecules' rates rightly, but its differences are about as far off as the measured ones are large. Against 19 etch rates of Si, Ge and their compounds, each taken as one site's barrier, it's 27 kJ/mol (30%) off, and orders only 16 of 21 clear pairs rightly, so it doesn't predict selectivities. Its 22 activation energies are 30 kJ/mol (51%) too low on average. No molecule tested an oxidation, fluoride's attack on Si, or any bond of Si or Ge but Si–O, and nothing tested HfO₂, ZrO₂, a low-k film or any III–V compound but AlN. For Si–O bonds, ωB97M-V's barriers are 13 kJ/mol (19%) too high on average for four methylsiloxanes with H₃O⁺ and OH⁻, but 30 (30%) too low against six etch rates of silica. In our own tests, three new searches in place of the one, with an earlier and less thorough way of following them up, moved 102 barriers by 4 kJ/mol (6%) on average, 13 of them by over 10, and by at most 26. Converging and vibrating the structures again in a triple-zeta basis on every atom moved 21 smaller cases' barriers by 1.2 kJ/mol (1.4%) on average, and by at most 4. The forces leave out the grid's response. Adding it, on a finer grid, moved 34 structures' free energies by 0.3 kJ/mol on average (0.4% of a typical barrier), and by at most 3.", "separate_reactants": {"about": "The zero of every level is the cluster alone at 1 mol/L, and the etchant together with its waters at 13.8 mol/L, which is pure water's 55.3 shared among such clusters, each in the continuum.", "cluster": {"centre": "Si2", "centre's_charge": 1.98, "centre's_neighbours": [{"atoms": "Si2–O5", "group": "O(Si), which leaves", "length_ang": 1.629, "bond_order": 0.68, "charge": -1.03, "hydrogen_bonds_accepted": 0}, {"atoms": "Si2–O1", "group": "OH", "length_ang": 1.629, "bond_order": 0.76, "charge": -0.91, "hydrogen_bonds_accepted": 0, "angle_from_the_leaving_atom": 112}, {"atoms": "Si2–O3", "group": "OH", "length_ang": 1.634, "bond_order": 0.76, "charge": -0.91, "hydrogen_bonds_accepted": 0, "angle_from_the_leaving_atom": 104}, {"atoms": "Si2–O4", "group": "OH", "length_ang": 1.628, "bond_order": 0.76, "charge": -0.91, "hydrogen_bonds_accepted": 0, "angle_from_the_leaving_atom": 111}], "highest_filled_eV": -11.588, "lowest_empty_eV": 0.46, "imaginary_modes_counted_as_real_per_cm": ["20i"]}, "etchant_with_its_waters": {"molecules": "4 H₂O", "highest_filled_eV": -11.552}}, "mechanism": "associative: the centre takes a new group, and the bond breaks afterwards", "lowest_path_found": [{"point": "the reactants' complex", "molecules": "Si₂H₅O₆F + 4 H₂O", "free_energy_at_25_C_kJ_per_mol": {"ωB97M-V": -0.3, "PBE0-D3(BJ)": -8.1, "r²SCAN-D4": -9.8, "LC-ωPBE-D3(BJ)": 1.8, "ωB97M-V in C-PCM": -1.4}, "energy_without_thermal_terms_by_ωB97M-V_kJ_per_mol": -66.1, "centre": "Si6", "centre's_charge": 1.96, "centre's_neighbours": [{"atoms": "Si6–O5", "group": "O(Si), which leaves", "length_ang": 1.639, "bond_order": 0.68, "charge": -1.03, "hydrogen_bonds_accepted": 0}, {"atoms": "Si6–O7", "group": "OH", "length_ang": 1.629, "bond_order": 0.77, "charge": -0.94, "hydrogen_bonds_accepted": 0, "angle_from_the_leaving_atom": 109}, {"atoms": "Si6–O8", "group": "OH", "length_ang": 1.632, "bond_order": 0.76, "charge": -0.92, "hydrogen_bonds_accepted": 0, "angle_from_the_leaving_atom": 111}, {"atoms": "Si6–O9", "group": "OH", "length_ang": 1.627, "bond_order": 0.77, "charge": -0.94, "hydrogen_bonds_accepted": 0, "angle_from_the_leaving_atom": 109}]}, {"point": "saddle 1", "what": "Between the two ends of its descents, Si6–O12 forms.", "unstable_mode_per_cm": "123i", "that_mode_mostly_changes": ["Si6–O12"], "free_energy_at_25_C_kJ_per_mol": {"ωB97M-V": 49.8, "PBE0-D3(BJ)": 50.2, "r²SCAN-D4": 44.8, "LC-ωPBE-D3(BJ)": 54.9, "ωB97M-V in C-PCM": 50.4}, "energy_without_thermal_terms_by_ωB97M-V_kJ_per_mol": -24.8, "centre": "Si6", "centre's_charge": 1.91, "centre's_neighbours": [{"atoms": "Si6–O5", "group": "O(Si), which leaves", "length_ang": 1.64, "bond_order": 0.68, "charge": -1.02, "hydrogen_bonds_accepted": 0}, {"atoms": "Si6–O7", "group": "OH", "length_ang": 1.66, "bond_order": 0.71, "charge": -0.88, "hydrogen_bonds_accepted": 1, "angle_from_the_leaving_atom": 116}, {"atoms": "Si6–O8", "group": "OH", "length_ang": 1.648, "bond_order": 0.75, "charge": -0.9, "hydrogen_bonds_accepted": 0, "angle_from_the_leaving_atom": 115}, {"atoms": "Si6–O9", "group": "OH", "length_ang": 1.7, "bond_order": 0.65, "charge": -0.9, "hydrogen_bonds_accepted": 1, "angle_from_the_leaving_atom": 101}, {"atoms": "Si6–O12", "group": "OH₂", "length_ang": 2.22, "bond_order": 0.23, "charge": -0.72, "hydrogen_bonds_accepted": 0, "angle_from_the_leaving_atom": 81}]}, {"point": "intermediate 1", "what": "an adduct", "molecules": "Si₂H₇O₇F + 3 H₂O", "free_energy_at_25_C_kJ_per_mol": {"ωB97M-V": 49.3, "PBE0-D3(BJ)": 48.7, "r²SCAN-D4": 43.0, "LC-ωPBE-D3(BJ)": 52.9, "ωB97M-V in C-PCM": 51.1}, "energy_without_thermal_terms_by_ωB97M-V_kJ_per_mol": -27.0, "centre": "Si6", "centre's_charge": 1.9, "centre's_neighbours": [{"atoms": "Si6–O5", "group": "O(Si), which leaves", "length_ang": 1.652, "bond_order": 0.66, "charge": -1.02, "hydrogen_bonds_accepted": 0}, {"atoms": "Si6–O7", "group": "OH", "length_ang": 1.669, "bond_order": 0.69, "charge": -0.89, "hydrogen_bonds_accepted": 1, "angle_from_the_leaving_atom": 117}, {"atoms": "Si6–O8", "group": "OH", "length_ang": 1.656, "bond_order": 0.74, "charge": -0.91, "hydrogen_bonds_accepted": 0, "angle_from_the_leaving_atom": 117}, {"atoms": "Si6–O9", "group": "OH", "length_ang": 1.721, "bond_order": 0.62, "charge": -0.9, "hydrogen_bonds_accepted": 1, "angle_from_the_leaving_atom": 99}, {"atoms": "Si6–O12", "group": "OH₂", "length_ang": 2.036, "bond_order": 0.31, "charge": -0.7, "hydrogen_bonds_accepted": 0, "angle_from_the_leaving_atom": 84}]}, {"point": "saddle 2", "what": "Between the two ends of its descents, H25 moves from O13 to O10.", "unstable_mode_per_cm": "424i", "that_mode_mostly_changes": ["O10–H25", "O13–H25"], "free_energy_at_25_C_kJ_per_mol": {"ωB97M-V": 71.4, "PBE0-D3(BJ)": 66.5, "r²SCAN-D4": 58.6, "LC-ωPBE-D3(BJ)": 69.3, "ωB97M-V in C-PCM": 73.1}, "energy_without_thermal_terms_by_ωB97M-V_kJ_per_mol": 6.5, "note": "By ωB97M-V, with the thermal terms, it lies under a neighbouring minimum, and so is no barrier from that side.", "centre": "Si6", "centre's_charge": 1.89, "centre's_neighbours": [{"atoms": "Si6–O5", "group": "O(Si), which leaves", "length_ang": 1.735, "bond_order": 0.55, "charge": -1.04, "hydrogen_bonds_accepted": 0}, {"atoms": "Si6–O7", "group": "OH", "length_ang": 1.742, "bond_order": 0.61, "charge": -0.95, "hydrogen_bonds_accepted": 0, "angle_from_the_leaving_atom": 175}, {"atoms": "Si6–O8", "group": "OH", "length_ang": 1.692, "bond_order": 0.68, "charge": -0.89, "hydrogen_bonds_accepted": 1, "angle_from_the_leaving_atom": 90}, {"atoms": "Si6–O9", "group": "OH", "length_ang": 1.687, "bond_order": 0.66, "charge": -0.88, "hydrogen_bonds_accepted": 1, "angle_from_the_leaving_atom": 90}, {"atoms": "Si6–O13", "group": "OH₂", "length_ang": 1.753, "bond_order": 0.54, "charge": -0.76, "hydrogen_bonds_accepted": 0, "angle_from_the_leaving_atom": 85}], "other_changing_bonds": [{"atoms": "O10–H25", "length_ang": 1.228, "bond_order": 0.4}, {"atoms": "O13–H25", "length_ang": 1.184, "bond_order": 0.43}]}, {"point": "intermediate 2", "what": "an adduct", "molecules": "Si₂H₆O₇F⁻ + H₃O⁺ + 2 H₂O", "free_energy_at_25_C_kJ_per_mol": {"ωB97M-V": 75.7, "PBE0-D3(BJ)": 70.0, "r²SCAN-D4": 63.2, "LC-ωPBE-D3(BJ)": 73.4, "ωB97M-V in C-PCM": 85.4}, "energy_without_thermal_terms_by_ωB97M-V_kJ_per_mol": 5.3, "centre": "Si6", "centre's_charge": 1.88, "centre's_neighbours": [{"atoms": "Si6–O5", "group": "O(Si), which leaves", "length_ang": 1.762, "bond_order": 0.53, "charge": -1.04, "hydrogen_bonds_accepted": 0}, {"atoms": "Si6–O7", "group": "OH", "length_ang": 1.745, "bond_order": 0.6, "charge": -0.96, "hydrogen_bonds_accepted": 0, "angle_from_the_leaving_atom": 175}, {"atoms": "Si6–O8", "group": "OH", "length_ang": 1.71, "bond_order": 0.63, "charge": -0.87, "hydrogen_bonds_accepted": 2, "angle_from_the_leaving_atom": 89}, {"atoms": "Si6–O9", "group": "OH", "length_ang": 1.684, "bond_order": 0.7, "charge": -0.92, "hydrogen_bonds_accepted": 0, "angle_from_the_leaving_atom": 92}, {"atoms": "Si6–O13", "group": "OH", "length_ang": 1.718, "bond_order": 0.59, "charge": -0.81, "hydrogen_bonds_accepted": 1, "angle_from_the_leaving_atom": 87}]}, {"point": "saddle 3", "what": "Between the two ends of its descents, Si6–O5 breaks and H23 moves from O12 to O5.", "unstable_mode_per_cm": "523i", "that_mode_mostly_changes": ["O5–H23", "O12–H23"], "free_energy_at_25_C_kJ_per_mol": {"ωB97M-V": 71.5, "PBE0-D3(BJ)": 67.6, "r²SCAN-D4": 59.3, "LC-ωPBE-D3(BJ)": 70.6, "ωB97M-V in C-PCM": 76.2}, "energy_without_thermal_terms_by_ωB97M-V_kJ_per_mol": 9.9, "note": "By ωB97M-V, with the thermal terms, it lies under a neighbouring minimum, and so is no barrier from that side.", "centre": "Si6", "centre's_charge": 1.88, "centre's_neighbours": [{"atoms": "Si6–O5", "group": "O(Si), which leaves", "length_ang": 1.944, "bond_order": 0.37, "charge": -0.94, "hydrogen_bonds_accepted": 1}, {"atoms": "Si6–O7", "group": "OH", "length_ang": 1.669, "bond_order": 0.71, "charge": -0.92, "hydrogen_bonds_accepted": 0, "angle_from_the_leaving_atom": 87}, {"atoms": "Si6–O8", "group": "OH", "length_ang": 1.718, "bond_order": 0.63, "charge": -0.95, "hydrogen_bonds_accepted": 0, "angle_from_the_leaving_atom": 177}, {"atoms": "Si6–O9", "group": "OH", "length_ang": 1.678, "bond_order": 0.68, "charge": -0.9, "hydrogen_bonds_accepted": 0, "angle_from_the_leaving_atom": 84}, {"atoms": "Si6–O10", "group": "OH", "length_ang": 1.684, "bond_order": 0.66, "charge": -0.88, "hydrogen_bonds_accepted": 1, "angle_from_the_leaving_atom": 85}], "other_changing_bonds": [{"atoms": "O5–H23", "length_ang": 1.238, "bond_order": 0.38}, {"atoms": "O12–H23", "length_ang": 1.179, "bond_order": 0.45}]}, {"point": "the products' complex", "molecules": "SiH₃O₃F + SiH₄O₄ + 3 H₂O", "free_energy_at_25_C_kJ_per_mol": {"ωB97M-V": 15.9, "PBE0-D3(BJ)": 8.0, "r²SCAN-D4": 6.1, "LC-ωPBE-D3(BJ)": 18.1, "ωB97M-V in C-PCM": 16.6}, "energy_without_thermal_terms_by_ωB97M-V_kJ_per_mol": -47.6, "centre": "Si6", "centre's_charge": 1.95, "centre's_neighbours": [{"atoms": "Si6–O5", "group": "OH(Si), which leaves", "length_ang": 3.659, "bond_order": 0, "charge": -0.91, "hydrogen_bonds_accepted": 1}, {"atoms": "Si6–O7", "group": "OH", "length_ang": 1.63, "bond_order": 0.76, "charge": -0.91, "hydrogen_bonds_accepted": 0}, {"atoms": "Si6–O8", "group": "OH", "length_ang": 1.624, "bond_order": 0.79, "charge": -0.94, "hydrogen_bonds_accepted": 0}, {"atoms": "Si6–O9", "group": "OH", "length_ang": 1.636, "bond_order": 0.73, "charge": -0.91, "hydrogen_bonds_accepted": 1}, {"atoms": "Si6–O13", "group": "OH", "length_ang": 1.65, "bond_order": 0.71, "charge": -0.89, "hydrogen_bonds_accepted": 1}]}], "barrier": {"at_25_C_kJ_per_mol": {"ωB97M-V": 76.0, "PBE0-D3(BJ)": 78.2, "r²SCAN-D4": 73.0, "LC-ωPBE-D3(BJ)": 73.4, "ωB97M-V in C-PCM": 86.8}, "range_over_the_methods_kJ_per_mol": 13.8, "that_range_as_percent_of_ωB97M-V's_barrier": 18, "by_ωB97M-V_it_runs": "from the reactants' complex to intermediate 2", "its_parts_by_ωB97M-V_kJ_per_mol": {"energy_in_a_vacuum": 93.1, "the_continuum": -21.7, "zero_point_energy": 0.7, "thermal_enthalpy": -3.3, "minus_T_times_entropy": 7.2}, "the_same_rise_by_the_structures'_B3LYP-D4_kJ_per_mol": 89.7}, "rates": [{"celsius": 25, "barrier_by_ωB97M-V_kJ_per_mol": 76.0, "log10_of_the_rate_per_second_in_pure_water": {"ωB97M-V": -0.5, "PBE0-D3(BJ)": -0.9, "r²SCAN-D4": 0.0, "LC-ωPBE-D3(BJ)": -0.1, "ωB97M-V in C-PCM": -2.4}}, {"celsius": 80, "barrier_by_ωB97M-V_kJ_per_mol": 87.3, "log10_of_the_rate_per_second_in_pure_water": {"ωB97M-V": -0.1, "PBE0-D3(BJ)": 0.8, "r²SCAN-D4": 1.8, "LC-ωPBE-D3(BJ)": 0.3, "ωB97M-V in C-PCM": -1.5}}, {"celsius": 160, "barrier_by_ωB97M-V_kJ_per_mol": 104.3, "log10_of_the_rate_per_second_in_pure_water": {"ωB97M-V": 0.4, "PBE0-D3(BJ)": 1.1, "r²SCAN-D4": 1.9, "LC-ωPBE-D3(BJ)": 0.7, "ωB97M-V in C-PCM": -0.8}}], "net_reaction": {"about": "That bond's reaction with the neutral reagent, between separate molecules in the continuum with no explicit water, each at 1 mol/L but for water, which is pure. Against eight measured equilibria, ωB97M-V's net reactions are 28 kJ/mol (109%) too favourable for the four in which HF replaces a borate's OH, and 6 (47%) off on average for the rest.", "smiles": "O + O[Si](O)(O)O[Si](O)(O)F >> O[Si](O)(O)F + O[Si](O)(O)O", "free_energy_at_25_C_kJ_per_mol": {"ωB97M-V": 1.9, "PBE0-D3(BJ)": 2.2, "r²SCAN-D4": 1.5, "LC-ωPBE-D3(BJ)": 3.6, "CCSD(T)": 3.9, "ωB97M-V in C-PCM": 2.9}, "energy_without_thermal_terms_by_ωB97M-V_kJ_per_mol": 19.5}, "other_saddles_or_held_points": {"about": "These are the structures' own B3LYP-D4 energies, with no thermal terms, above the reactants' complex. None is on the paths above.", "list": [{"between": ["the products' complex", "an adduct"], "is_a_saddle": true, "energy_kJ_per_mol": 94.3, "changing_bonds_ang": ["O–Si 2.16"]}]}, "starts_in_the_search": 10445, "series": ["Si(OH)₃ bound to another Si through O, in which what changes is the group that leaves", "Si(OH)₃–OSi(OH)₂F with each etchant"], "structures_ang": {"the separate cluster": ["O -1.373 -2.008 1.056", "Si -1.193 -0.834 -0.059", "O -0.459 -1.336 -1.431", "O -2.723 -0.322 -0.278", "O -0.245 0.373 0.488", "Si 1.176 1.127 0.499", "O 1.483 1.993 -0.837", "O 2.341 0.025 0.709", "F 1.125 2.130 1.755", "H -0.593 -2.498 1.358", "H -0.848 -2.066 -1.935", "H -2.898 0.391 -0.910", "H 0.929 2.752 -1.075", "H 3.277 0.275 0.660"], "the reactants' complex": ["O 2.086 1.132 -0.545", "Si 1.273 1.345 0.839", "O 1.171 -0.002 1.740", "F 2.106 2.444 1.661", "O -0.204 1.960 0.628", "Si -1.664 1.975 -0.115", "O -1.468 1.625 -1.694", "O -2.372 3.440 0.007", "O -2.673 0.971 0.674", "O 2.257 -2.211 0.817", "O 0.458 -0.220 -2.206", "O -0.065 -2.386 -0.670", "O -1.319 -1.232 1.500", "H 1.612 0.622 -1.255", "H 1.680 -0.815 1.436", "H -0.803 0.937 -1.954", "H -2.050 4.159 -0.557", "H -2.282 0.129 1.019", "H 1.521 -2.409 0.190", "H 3.037 -2.068 0.259", "H 0.678 -0.441 -3.123", "H 0.246 -1.075 -1.748", "H -0.472 -0.832 1.800", "H -0.464 -3.197 -1.019", "H -1.644 -1.764 2.243", "H -0.646 -2.086 0.070"], "saddle 1": ["O -1.790 0.913 1.115", "Si -1.801 0.823 -0.505", "O -1.491 2.270 -1.160", "F -3.280 0.445 -1.013", "O -0.809 -0.328 -1.049", "Si 0.389 -1.401 -0.725", "O 1.453 -0.979 0.476", "O 0.896 -2.295 -2.013", "O -0.446 -2.568 0.186", "O 1.170 2.598 -0.814", "O 1.065 1.559 1.684", "O 1.583 0.099 -1.845", "O -1.685 -1.427 2.373", "H -1.784 0.062 1.644", "H -0.545 2.562 -1.113", "H 1.409 -1.564 1.250", "H 0.709 -3.243 -1.939", "H -1.162 -3.041 -0.262", "H 1.719 3.376 -0.994", "H 1.250 2.399 0.155", "H 0.093 1.513 1.760", "H 1.305 0.673 1.338", "H 2.529 -0.112 -1.865", "H 1.524 1.027 -1.502", "H -1.212 -1.948 1.680", "H -1.087 -1.413 3.136"], "intermediate 1": ["O -1.752 0.954 1.109", "Si -1.734 0.883 -0.513", "O -1.405 2.342 -1.138", "F -3.209 0.529 -1.050", "O -0.741 -0.260 -1.060", "Si 0.481 -1.324 -0.735", "O 1.474 -0.982 0.562", "O 0.989 -2.282 -1.986", "O -0.429 -2.497 0.137", "O 1.289 2.525 -0.769", "O 1.107 1.560 1.745", "O 1.635 0.043 -1.708", "O -1.610 -1.388 2.348", "H -1.760 0.094 1.624", "H -0.454 2.607 -1.093", "H 1.327 -1.569 1.320", "H 0.746 -3.214 -1.891", "H -1.159 -2.908 -0.350", "H 1.908 3.243 -0.975", "H 1.346 2.357 0.209", "H 0.133 1.534 1.800", "H 1.336 0.663 1.415", "H 2.578 -0.183 -1.751", "H 1.584 0.987 -1.382", "H -1.212 -1.911 1.606", "H -2.468 -1.803 2.525"], "saddle 2": ["O -1.439 -2.907 0.523", "Si -0.287 -2.102 -0.317", "O 1.203 -2.627 0.076", "F -0.485 -2.521 -1.868", "O -0.457 -0.525 -0.175", "Si -1.203 0.641 0.873", "O -1.895 1.923 1.827", "O -2.491 -0.424 1.138", "O 0.166 0.633 1.860", "O 0.195 1.415 -2.471", "O 2.511 0.458 -1.734", "O 2.455 -0.367 0.879", "O -1.219 1.684 -0.536", "H -2.078 -2.263 0.904", "H 1.804 -1.918 0.419", "H -2.795 2.188 1.592", "H -3.140 -0.119 1.788", "H 0.131 1.265 2.593", "H 1.083 1.014 -2.187", "H -0.210 0.781 -3.086", "H 2.735 -0.338 -2.239", "H 2.529 0.175 -0.785", "H 3.207 -0.269 1.481", "H 1.672 0.059 1.322", "H -0.533 1.531 -1.489", "H -1.459 2.612 -0.389"], "intermediate 2": ["O 0.341 -2.500 1.161", "Si -0.534 -2.130 -0.175", "O 0.286 -2.438 -1.548", "F -1.739 -3.205 -0.241", "O -1.113 -0.648 -0.085", "Si -1.311 0.690 1.043", "O -1.480 2.113 2.040", "O 0.028 0.114 1.938", "O -2.868 0.192 1.445", "O 0.069 1.224 -2.439", "O 2.007 -0.334 -1.861", "O 2.503 0.257 0.681", "O -0.966 1.728 -0.283", "H 0.398 -1.721 1.757", "H 0.989 -1.782 -1.769", "H -2.093 2.003 2.779", "H 0.179 0.625 2.747", "H -3.135 -0.631 1.013", "H 0.873 0.603 -2.265", "H -0.560 0.737 -3.001", "H 2.807 -0.302 -2.408", "H 2.277 -0.091 -0.926", "H 2.832 1.160 0.812", "H 1.629 0.233 1.139", "H -0.414 1.430 -1.479", "H -1.005 2.673 -0.074"], "saddle 3": ["O 0.128 0.462 2.476", "Si 1.125 -0.470 1.601", "O 2.689 -0.171 1.937", "F 0.940 -1.996 2.098", "O 0.743 -0.489 0.017", "Si 0.974 0.972 -1.245", "O 1.805 -0.104 -2.214", "O 1.088 2.272 -2.362", "O 1.780 1.709 0.029", "O -0.710 1.013 -1.258", "O -2.799 -1.863 0.569", "O -0.636 -2.315 -0.761", "O -2.117 0.739 1.017", "H -0.759 0.640 2.067", "H 3.014 0.644 1.518", "H 1.990 -0.961 -1.805", "H 1.954 2.378 -2.777", "H 2.051 2.620 -0.148", "H -0.822 -2.222 -1.711", "H -1.060 1.663 -1.886", "H -2.656 -0.915 0.819", "H -2.812 -2.353 1.405", "H 0.051 -1.423 -0.410", "H -1.524 -2.196 -0.268", "H -1.671 0.918 0.146", "H -2.765 1.448 1.147"], "the products' complex": ["O -1.393 2.170 1.964", "Si -0.377 0.995 2.430", "O 1.196 1.333 2.248", "F -0.631 0.875 4.012", "O -0.793 -0.394 1.685", "Si -0.882 1.002 -1.696", "O -1.601 1.225 -3.142", "O 0.705 0.765 -1.948", "O -1.607 -0.238 -0.913", "O 0.952 -2.216 0.882", "O 2.253 0.038 0.142", "O -0.529 -2.832 -1.293", "O -1.177 2.334 -0.768", "H -1.419 2.345 0.994", "H 1.679 0.920 1.482", "H -1.302 0.712 -3.908", "H 1.297 0.501 -1.195", "H -1.432 -0.326 0.057", "H 0.474 -2.575 0.087", "H 1.252 -2.976 1.402", "H 3.211 0.005 0.000", "H 1.968 -0.879 0.381", "H -0.019 -2.875 -2.117", "H -0.971 -1.955 -1.313", "H -0.121 -1.117 1.525", "H -0.731 3.164 -1.000"]}, "run_times": ["search by a learned potential (OrbMol-v2) plus a model of solvation (26 atoms): 932 s on 32 vCPUs (AMD EPYC).", "convergence of saddles, with the descents to their ends, by B3LYP-D4 in C-PCM water, in PySCF, 5 runs (26 atoms): 357 to 912 s each on 8 vCPUs (AMD EPYC, Intel Xeon).", "relaxation of the lowest candidates by B3LYP-D4 in C-PCM water, in PySCF, 5 runs (14 to 26 atoms): 283 to 711 s each on 8 vCPUs (AMD EPYC, Intel Xeon).", "vibrations by B3LYP-D4 in C-PCM water, in PySCF, 8 runs (14 to 26 atoms): 184 to 1,192 s each on 16 vCPUs (AMD EPYC).", "def2-TZVPD single points in PySCF, in four functionals in SMD water, and in ωB97M-V also in C-PCM and a vacuum, 9 runs (26 atoms): 483 to 627 s each on 8 vCPUs (AMD EPYC, Intel Xeon).", "search by a learned potential (OrbMol-v2) plus a model of solvation, 2 runs (12 to 14 atoms): 110 to 287 s each on 16 vCPUs (AMD EPYC, Intel Xeon).", "relaxation of the lowest candidates by B3LYP-D4 in C-PCM water, in PySCF, 4 runs (3 to 12 atoms): 17 to 133 s each on 4 vCPUs (AMD EPYC).", "vibrations by B3LYP-D4 in C-PCM water, in PySCF, 4 runs (3 to 12 atoms): 7 to 235 s each on 4 vCPUs (AMD EPYC, Intel Xeon).", "search by a learned potential (OrbMol-v2) plus a model of solvation, 3 runs (3 to 9 atoms): 10 to 208 s each on 4 vCPUs (AMD EPYC).", "def2-TZVPD single points in PySCF, in four functionals in SMD water, and in ωB97M-V also in C-PCM and a vacuum, 5 runs (3 to 14 atoms): 18 to 247 s each on 4 vCPUs (AMD EPYC, Intel Xeon)."]}